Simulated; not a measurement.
{"formula": "TlBr2", "space_group": "Pnna", "property": "dielectric response", "method": {"name": "r²SCAN perturbation theory for the field, and r²SCAN+rVV10 finite displacements for the vibrations, at 0 K", "program": "dft", "known_error": "In our tests against measurements, in r²SCAN, electronic permittivities of main-group and closed-shell compounds were typically 4% too high (65 crystals), and static ones under 20 were 4% off (85, mostly measured at room temperature)."}, "notes": ["The indices and the reflectance, at normal incidence, hold well below the gap and above the vibrations, and the polarisability is by Clausius and Mossotti's relation. A single permittivity is a mean over directions, and the single index and the reflectance follow from the mean electronic permittivity. The principal indices are listed lowest first, and the birefringence is their spread.", "Tensors have x along a and y in the plane of a and b, and a Born tensor is that of the atom at its site's listed position, with a row for each direction of the field. An element's sites are numbered in the structure's order.", "The listed frequencies are harmonic, at Γ and transverse, with each degenerate set given once. Stability away from Γ wasn't calculated.", "The values leave out spin–orbit coupling.", "The remaining notes are on the crystal's structure and ground state.", "The gap of a halide in r²SCAN+rVV10 is typically 25 to 35% too narrow, by our tests."], "caution": "Some of these results are doubtful; see the notes after them.", "values": {"static_permittivity": 11.0, "electronic_permittivity": 4.32, "ionic_permittivity": 6.68, "refractive_index": 2.08, "principal_refractive_indices": [2.053, 2.068, 2.112], "birefringence": 0.059, "reflectance_below_the_gap": 0.123, "electronic_polarisability_Å3_per_formula_unit": 13.2, "static_permittivity_tensor": [[12.7, 0, 0], [0, 11.7, 0], [0, 0, 8.67]], "electronic_permittivity_tensor": [[4.46, 0, 0], [0, 4.28, 0], [0, 0, 4.22]], "born_charges_e": [{"site": "Tl1", "mean": 2.98, "tensor": [[3.39, 0.24, 0], [0.1, 2.84, 0], [0, 0, 2.72]]}, {"site": "Tl2", "mean": 1.96, "tensor": [[2.28, 0, 0], [0, 1.84, 0.29], [0, 0.3, 1.76]]}, {"site": "Br1", "mean": -1.3, "tensor": [[-1.81, 0.18, 0.53], [0.4, -1.19, -0.34], [0.62, -0.21, -0.9]]}, {"site": "Br2", "mean": -1.17, "tensor": [[-1.02, 0.23, -0.28], [0.27, -1.15, -0.4], [-0.19, -0.41, -1.34]]}], "infrared_active_frequencies_cm-1": [25, 26, 29, 32, 34, 39, 39, 43, 44, 44, 46, 58, 60, 64, 67, 70, 76, 79, 80, 174, 175, 182, 184, 199, 200], "permittivity_that_each_adds": [0.39, 0.83, 0.68, 0.17, 0.54, 0.27, 0.05, 0.12, 0.41, 0.03, 0.27, 0.33, 0.01, 0.49, 0.67, 0.0, 0.13, 0.46, 0.19, 0.15, 0.01, 0.23, 0.18, 0.04, 0.03], "other_optical_frequencies_cm-1": [18, 19, 20, 21, 26, 26, 28, 29, 33, 38, 39, 39, 41, 41, 43, 44, 44, 51, 54, 55, 59, 61, 64, 65, 66, 68, 72, 73, 74, 78, 78, 79, 89, 90, 172, 173, 175, 176, 182, 186, 191, 194, 195, 201], "highest_polar_longitudinal_frequency_cm-1": 207}, "structure": {"cell": {"a": 7.986, "b": 10.144, "c": 10.429}, "sites": [["Tl", "4c", 0.25, 0, 0.1779], ["Tl", "4d", 0.676, 0.25, 0.25], ["Br", "8e", -0.0055, 0.0503, 0.3248], ["Br", "8e", 0.1432, 0.6956, 0.4599]], "relaxed_in": "r²SCAN+rVV10", "starting_structure": "a measured one from the Crystallography Open Database"}, "ground_state": {"method": "r²SCAN+rVV10", "program": "dft", "energy_above_hull_meV_per_atom": 1, "magnetic_order": "none"}, "notes_on_the_results": {"notes": ["Of the 6.68 that the ions add to the mean permittivity, 0.83 comes from the vibration at 26 cm⁻¹ (kinetic energy 79% Br and 21% Tl), 0.68 from that at 29 cm⁻¹ (68% Tl and 32% Br) and 0.67 from that at 67 cm⁻¹ (87% Br and 13% Tl). The lowest vibration that adds 0.1 or more is at 25 cm⁻¹ (61% Br and 39% Tl), and adds 0.39. The polar vibrations' mean frequency, weighted by what each adds and taken over inverse squares, is 39 cm⁻¹.", "The lowest optical vibration's kinetic energy is 70% Tl and 30% Br, and the highest one's 67% Br and 33% Tl.", "The lowest frequency is too near zero to tell whether the crystal would distort, since for such a vibration a real one under 20 cm⁻¹ can't be told from an imaginary one.", "The structure's symmetry forbids piezoelectricity."]}, "run_times": {"this_property": ["r²SCAN+rVV10 finite-difference Γ-point phonons with their ground state (24 atoms, 24 k-points): 2.8 min on 16 vCPUs (AMD EPYC).", "r²SCAN DFPT permittivity and Born charges with their ground state (24 atoms, 24 k-points, further k-points of its own for the field's response): 36 s on 16 vCPUs (AMD EPYC).", "Together these used 54 vCPU-minutes."]}}